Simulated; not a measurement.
{"formula": "Au8Sn3", "space_group": "C2/m", "property": "electric field gradients and quadrupole couplings", "method": {"name": "r²SCAN", "program": "dft", "known_error": "These runs use's own PAW data, which differ from the ground state's."}, "notes": ["The gradients are for atoms at rest. Vzz is the tensor's principal value of largest size. A coupling is the size of eQVzz/h, for the isotope's tabulated quadrupole moment Q (Stone, IAEA, INDC(NDS)-0833, 2021). A site's number counts its element's sites in the structure's order.", "Spin–orbit coupling is left out, which can move the gradients at and beside Au and Sn. In our tests it moved some heavy elements' by next to nothing, and Bi's in Bi₂Se₃ by over half."], "caution": "Some of these results are doubtful; see the notes after them.", "structure": {"cell": {"a": 8.466, "b": 5.088, "c": 10.463, "beta": 98.84}, "sites": [["Au", "4i", 0.0873, 0, 0.7286], ["Au", "4i", 0.1789, 0, 0.4623], ["Au", "4i", 0.2624, 0, 0.2031], ["Au", "4i", 0.3396, 0, 0.9395], ["Sn", "2a", 0, 0, 0], ["Sn", "4i", 0.4154, 0, 0.6778]], "relaxed_in": "r²SCAN", "starting_structure": "a calculated one from the Alexandria database"}, "values": {"sites": {"Au1": {"Vzz_1e21_V_per_m2": -15.6, "asymmetry": 0.77, "Vzz_axis": "towards a neighbouring Au", "isotope": "197Au", "quadrupole_coupling_size_MHz": 206, "highest_NQR_line_MHz": 113}, "Au2": {"Vzz_1e21_V_per_m2": -13.5, "asymmetry": 0.67, "Vzz_axis": "towards a neighbouring Sn", "isotope": "197Au", "quadrupole_coupling_size_MHz": 178, "highest_NQR_line_MHz": 95.6}, "Au3": {"Vzz_1e21_V_per_m2": 5.17, "asymmetry": 0.02, "Vzz_axis": "towards a neighbouring Au", "isotope": "197Au", "quadrupole_coupling_size_MHz": 68.3, "highest_NQR_line_MHz": 34.2}, "Au4": {"Vzz_1e21_V_per_m2": -15.2, "asymmetry": 0.05, "Vzz_axis": "towards a neighbouring Au", "isotope": "197Au", "quadrupole_coupling_size_MHz": 201, "highest_NQR_line_MHz": 100}, "Sn1": {"Vzz_1e21_V_per_m2": 11.6, "asymmetry": 0.77}, "Sn2": {"Vzz_1e21_V_per_m2": -14.7, "asymmetry": 0.45}}}, "ground_state": {"method": "r²SCAN", "program": "dft", "energy_above_hull_meV_per_atom": 53, "magnetic_order": "none"}, "notes_on_the_results": {"notes": ["At Au3, a coarser mesh of k-points changes the gradient by 7%.", "By Löwdin's projections in the DFT code, Au1's d orbitals hold 9.70 electrons, and dxy + dx²−y² − (dxz + dyz)/2 − dz² is +0.02, with z along the axis of Vzz; Au2's d orbitals hold 9.73 electrons, and dxy + dx²−y² − (dxz + dyz)/2 − dz² is +0.06, with z along the axis of Vzz; Au4's d orbitals hold 9.70 electrons, and dxy + dx²−y² − (dxz + dyz)/2 − dz² is +0.01, with z along the axis of Vzz. These counts move charge from anions to cations, so they compare only between sites with like neighbours, and to about 0.03 electron. A positive imbalance makes Vzz more positive, but uneven p orbitals, which aren't counted, often outweigh it.", "The gradient at Au1, Au2, Au3 and Au4 is less sure than the known error says. Those of linear gold(I) were 11 to 38% too small, and those of square-planar gold(III) up to 1.9 mm/s off, most of all where the measured one is near zero.", "At Sn1 and Sn2, a coarser mesh of k-points may change the gradient by up to a quarter, or by 0.04 × 10²¹ V/m² where it is small.", "The remaining notes are on the crystal's structure and ground state.", "The crystal's relaxation began in space group P-1 with 11 atoms in the primitive cell, and ended within 0.03 Å of the higher symmetry of space group C2/m."]}, "run_times": {"this_property": ["r²SCAN single point with electric field gradients (11 atoms, 858 k-points): 49 s on 16 vCPUs (Intel Xeon).", "r²SCAN single point with electric field gradients on a coarser k-mesh as a check (11 atoms, 400 k-points): 2.1 min on 4 vCPUs (Intel Xeon).", "r²SCAN single point (11 atoms, 400 k-points): 46 s on 16 vCPUs (Intel Xeon).", "Together these used 34 vCPU-minutes."]}}